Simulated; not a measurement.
{"formula": "Bi3TeSe2", "space_group": "P-3m1", "property": "electron–phonon coupling and superconductivity", "method": {"name": "An attempt at harmonic phonons and their coupling to the electrons by linear response in r²SCAN, without spin–orbit coupling", "program": "dft", "known_error": "In our tests, several metals that have been made had an imaginary phonon in PBEsol, and of the 48 that didn't, three had one in r²SCAN."}, "notes": ["The second relaxation and the linear response have no dispersion forces."], "caution": "The crystal's structure or ground state is in some doubt; see the notes after the results.", "values": {"electron_phonon_coupling_lambda": null, "superconducting_temperature_K": null}, "structure": {"cell": {"a": 4.277, "c": 24.01}, "sites": [["Bi", "2c", 0, 0, 0.1172], ["Bi", "2d", "1/3", "2/3", 0.2721], ["Bi", "2d", "1/3", "2/3", 0.5357], ["Te", "2c", 0, 0, 0.3465], ["Se", "2d", "1/3", "2/3", 0.056], ["Se", "2d", "1/3", "2/3", 0.8044]], "relaxed_in": "r²SCAN+rVV10", "starting_structure": "a calculated one from the Open Quantum Materials Database"}, "ground_state": {"method": "r²SCAN+rVV10", "program": "dft", "energy_above_hull_meV_per_atom": 9, "magnetic_order": "none"}, "notes_on_the_results": {"notes": ["No value is given. Its phonons are real at the calculated wavevectors but come out imaginary between them, as they do in a crystal that is nearly unstable, or on a mesh that is too coarse. One such is 0.9i meV, at q = (0, 0, 0.5) in the reciprocal axes of the cell that is given, which may be a real instability or the interpolation's fault. There were 2 runs, in which the phonons' mesh, the k-points and the Fermi surface's mesh stood for supercells of the following widths. At 13, 39 and 103 Å, some phonons came out imaginary between the calculated wavevectors. At 17, 34 and 103 Å, the same happened. No larger mesh was tried, by our limits on a calculation's memory and time. For the linear response, the crystal was first relaxed again in r²SCAN, where its volume is 4.2% larger, its cell's proportions change by 4% and its atoms move by up to 0.12 Å. Spin–orbit coupling is left out, which may matter with Bi.", "The remaining notes are on the crystal's structure and ground state.", "Another structure of this formula, one from OQMD in space group P-3m1 too but with its atoms arranged differently, lies 7 meV per atom below the crystal.", "The ground state's bands, in r²SCAN+rVV10, touch or overlap only slightly, and that functional can close a real gap."]}, "run_times": {"this_property": ["r²SCAN single point (12 atoms, 27 k-points): 11 s on 4 vCPUs (Intel Xeon).", "r²SCAN relaxation, 2 runs (12 atoms): 16 s (144 k-points, 7 steps) and 17 s (288 k-points, 2 steps) on 16 vCPUs (Intel Xeon).", "r²SCAN DFPT electron–phonon coupling with its ground state, Boltzmann resistivity and Eliashberg equations, stopped early after an imaginary phonon, 2 runs (12 atoms): 3.1 h (243 k-points, 9-point q-mesh) and 3.4 h (128 k-points, 16-point q-mesh) on 60 vCPUs (Intel Xeon).", "Together these used 388 vCPU-hours."]}}